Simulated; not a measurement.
{"formula": "Ag3CrS4", "space_group": "Pmn2_1", "property": "band gap", "method": {"name": "HSE06, without phonons or spin–orbit coupling", "program": "dft", "known_error": "In our tests HSE06 and r²SCAN disagreed on which magnets are half-metals, as on Co₂MnSi and Co₂FeSi, and we have no test of one spin's gap against measurement."}, "notes": ["HSE06 exaggerates a metal's splitting of the spins, and can make a half-metal of one that really has no such gap, or no moments.", "The calculation keeps the crystal's symmetry, so it could miss a gap that needs orbitals or charges to order, or atoms to pair.", "The remaining notes are on the crystal's structure and ground state.", "Without a U, r²SCAN can turn an insulating sulfide or selenide with moments into a metal, as r²SCAN did GaV₄S₈ in our tests, though most such metals had no gap in HSE06 either.", "r²SCAN can give a metal moments that are too large, or that the real one lacks, and can choose the wrong order."], "structure": {"cell": {"a": 7.636, "b": 6.824, "c": 6.668}, "sites": [["Ag", "2a", 0, 0.1458, 0], ["Ag", "4b", 0.249, 0.3223, 0.4944], ["Cr", "2a", 0, 0.8201, 0.515], ["S", "2a", 0, 0.1162, 0.6254], ["S", "2a", 0, 0.8227, 0.194], ["S", "4b", 0.2322, 0.6706, 0.6209]], "relaxed_in": "r²SCAN", "starting_structure": "a calculated one from the Open Quantum Materials Database"}, "values": {"band_gap_eV": 0.0, "gap_of_one_spin_eV": 2.76}, "ground_state": {"method": "r²SCAN", "program": "dft", "energy_above_hull_meV_per_atom": 119, "band_gap_eV": 0.0, "magnetic_order": "ferromagnetic"}, "notes_on_the_results": {"notes": ["It is a half-metal in HSE06: the minority spin has a gap of 2.76 eV, with the Fermi level about 0.2 eV above the gap's lower edge.", "In r²SCAN it is a half-metal too."]}, "run_times": {"this_property": ["HSE06 single point with band energies (16 atoms, 54 k-points, bands at 16 k-points, spin-polarised): 3.0 min on 16 vCPUs (AMD EPYC).", "HSE06 single point with band energies (16 atoms, 54 k-points, bands at 16 k-points, spin-polarised): 1.8 min on 32 vCPUs (AMD EPYC).", "PBEsol+U single point, 4 runs (16 atoms, 8 k-points, spin-polarised): 10 to 11 s each on 4 vCPUs (AMD EPYC), summing to 41 s.", "PBEsol+U search for the lowest filling of the orbitals (16 atoms, 8 k-points, spin-polarised, light settings): 58 s on 4 vCPUs (AMD EPYC).", "Together these used 1.9 vCPU-hours."]}}